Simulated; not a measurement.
{"formula": "Nb2MnRh3", "space_group": "Cmmm", "property": "relaxed structure and formation energy", "method": {"name": "r²SCAN", "program": "dft", "known_error": "On magnetic metals in our tests, it missed measured formation enthalpies by 0.08 eV per atom and volumes by 2% on average. Its competing phases and elements may have used any of our builds. Put on one zero, their energies agreed within 0.13 meV per atom in nine of ten, but about one magnetic run in fifty ended in another state."}, "notes": ["A learned potential took the relaxation's first steps, and DFT finished it. No distortion of lower symmetry was looked for, except any that an order of spins or orbitals brings, so the crystal may be unstable against one.", "The hull is built from a list of measured and predicted phases of these elements, in the same method. Most of those were relaxed by a learned potential and then loosely by DFT, which in a few left the potential's cell as it was.", "In our tests the cohesive energies of 22 transition metals missed by 0.4 eV per atom on average, and a compound carries its elements' errors in proportion.", "The states at the Fermi level are averaged over about 0.1 eV.", "A label such as Rh1 counts that element's sites, in the structure's order.", "The formation energy is relative to bcc Nb, antiferromagnetic δ-Mn (lower in r²SCAN than its usual form) and fcc Rh.", "Our list of phases has no other structure of this formula, so none was compared.", "r²SCAN can give a metal moments that are too large, or that the real one lacks, and can choose the wrong order."], "values": {"formation_energy_eV_per_atom": -0.447, "energy_above_hull_meV_per_atom": 11, "cohesive_energy_eV_per_atom": 5.85, "band_gap_eV": 0.0, "states_at_fermi_level_per_eV_per_atom": 0.54, "unenhanced_sommerfeld_coefficient_mJ_per_K2_per_mol_of_atoms": 1.28, "density_g_per_cm3": 10.13, "volume_Å3_per_atom": 15.01, "magnetic_order": "ferromagnetic", "kind_of_order_is_decided_in_this_method": true, "net_moment_μB_per_formula_unit": 2.06, "dimensions_of_bonding": 3, "is_polar": false, "nearest_neighbours_Å": {"Nb–Rh": 2.69, "Mn–Rh": 2.72}, "neighbours": {"Nb": "8 Rh (2 at 2.69, 4 at 2.74 and 2 at 2.80 Å), 2 Mn at 2.79 Å and 2 Nb at 2.93 Å [cuboctahedron]", "Mn": "8 Rh (4 at 2.72 and 4 at 2.74 Å) and 4 Nb at 2.79 Å [cuboctahedron]", "Rh1": "4 Nb at 2.69 Å, 4 Mn at 2.74 Å and 4 Rh at 2.83 Å [cuboctahedron]", "Rh2": "2 Mn at 2.72 Å, 6 Nb (4 at 2.74 and 2 at 2.80 Å) and 4 Rh (2 at 2.83 and 2 at 2.87 Å) [cuboctahedron]"}, "shortest_distances_of_other_pairs_Å": {"Mn–Mn": 3.72}, "lowest_mixture_of_other_formulas": [{"formula": "NbRh3", "space_group": "P6_3/mmc", "share_of_atoms": 0.4, "formation_energy_eV_per_atom": -0.582, "structure_is_from": "the Materials Project"}, {"formula": "Nb2Rh", "space_group": "P4_2/mnm", "share_of_atoms": 0.35, "formation_energy_eV_per_atom": -0.365, "structure_is_from": "Alexandria"}, {"formula": "Mn2Rh", "space_group": "Cmcm", "share_of_atoms": 0.25, "formation_energy_eV_per_atom": -0.39, "structure_is_from": "Alexandria"}], "energy_above_that_mixture_meV_per_atom": 11}, "structure": {"cell": {"a": 4.019, "b": 12.048, "c": 3.72}, "sites": [["Nb", "4i", 0, 0.3388, 0], ["Mn", "2a", 0, 0, 0], ["Rh", "2c", 0.5, 0, 0.5], ["Rh", "4j", 0, 0.1652, 0.5]], "relaxed_in": "r²SCAN", "before_relaxation": {"source": "a calculated one from the Alexandria database", "space_group": "Cmmm", "cell": {"a": 3.946, "b": 12.028, "c": 3.813}, "sites": [["Nb", "4i", 0, 0.3434, 0], ["Mn", "2a", 0, 0, 0], ["Rh", "2c", 0.5, 0, 0.5], ["Rh", "4j", 0, 0.1643, 0.5]]}}, "run_times": {"relaxation_and_ground_state": ["The learned potential PET-OMat, first guess at the structure, which DFT may not use (6 atoms): 9 s on 4 vCPUs (AMD EPYC).", "r²SCAN single point, 2 runs (6 atoms, spin-polarised): 15 s (120 k-points) and 34 s (480 k-points, light settings) on 4 vCPUs (AMD EPYC).", "r²SCAN relaxation, 5 runs (spin-polarised): from 14 s (6 atoms, 400 k-points, 6 steps) to 73 s (24 atoms, 308 k-points, 4 steps) on 16 vCPUs (AMD EPYC), summing to 2.7 min.", "r²SCAN single point, 4 runs (6 atoms, spin-polarised): from 16 s (480 k-points, light settings) to 26 s (972 k-points) on 4 vCPUs (AMD EPYC), summing to 75 s.", "r²SCAN single point, 8 runs (spin-polarised): from 10 s (12 atoms, 288 k-points, light settings) to 44 s (24 atoms, 308 k-points) on 16 vCPUs (AMD EPYC), summing to 2.4 min.", "r²SCAN single point with band energies (6 atoms, 972 k-points, bands at 375 k-points, spin-polarised): 16 s on 16 vCPUs (AMD EPYC).", "Together these used 94 vCPU-minutes."]}}